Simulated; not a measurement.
{"formula": "CsK2TiF6", "space_group": "P2_1/c", "property": "refractive index and optical absorption", "method": {"name": "r²SCAN+U by independent particles, moved to HSE06's gap, without excitons, local fields, phonons or spin–orbit coupling", "program": "dft", "known_error": "We have no test on magnets, and in our tests on 54 other crystals with direct gaps over 1.2 eV, it missed the refractive index measured below the gap by 3% on average."}, "notes": ["In a magnet one shift for all transitions is crude, and those within an ion's own shell, which colour many such crystals, are missing.", "The onsets share the error of HSE06's gap. In our tests on 44 magnetic insulators of 3d metals, HSE06 missed the measured gap, mostly an edge of absorption, by 0.7 eV on average, and was usually too wide.", "The remaining notes are on the crystal's structure and ground state.", "In our tests on five chlorides and bromides, the gap in r²SCAN with a U was up to 1.5 eV too narrow. We have tested no fluoride, whose gap may be several eV too narrow.", "r²SCAN+U can choose the wrong magnetic order, or give one to a crystal that really has none.", "A U can give moments to a compound with one d electron that really has none, as it does the metal SrVO₃, and VO₂, whose ions really pair."], "caution": "The crystal's structure or ground state is in some doubt; see the notes after the results.", "values": {"refractive_index_at_long_wavelengths": 1.45, "electronic_permittivity": 2.11, "refractive_index_at_589_nm": 1.46, "birefringence_at_long_wavelengths": 0.009, "birefringence_at_589_nm": 0.009, "abbe_number": 77, "onset_of_direct_absorption_at_1_per_μm_eV": 7.9, "onset_above_band_gap_eV": 4.62, "onset_of_direct_absorption_at_10_per_μm_eV": 8.14, "direct_absorption_at_589_nm_per_μm": 0, "efficiency_of_an_ideal_solar_cell_0.5_μm_thick_by_direct_absorption_percent": 0.1}, "structure": {"cell": {"a": 6.233, "b": 6.789, "c": 10.773, "beta": 124.6}, "sites": [["Cs", "2a", 0, 0, 0], ["K", "4e", 0.218, 0.0284, 0.728], ["Ti", "2d", 0.5, 0, 0.5], ["F", "4e", 0.215, 0.1432, 0.4869], ["F", "4e", 0.2393, 0.7167, 0.8769], ["F", "4e", 0.4365, 0.1235, 0.3147]], "relaxed_in": "r²SCAN+U (U = 1.4 eV on Ti)", "starting_structure": "a calculated one from the Alexandria database"}, "ground_state": {"method": "r²SCAN+U", "program": "dft", "energy_above_hull_meV_per_atom": 47, "magnetic_order": "ferromagnetic", "kind_of_order_is_decided_in_this_method": false}, "notes_on_the_results": {"notes": ["Every transition is moved up by 1.21 eV, which makes the least direct gap 3.29 eV, as in HSE06. That is also its band gap, to within 0.02 eV.", "The transition across r²SCAN+U's least direct gap, at Γ, is forbidden or nearly so: its Kane energy 2|p|²/m is under 0.01 eV. No transition at that point up to 3.0 eV higher has a mean Kane energy of 1 eV.", "Direct absorption that is under 1 per μm, but can still matter in a thick piece, begins at the least direct gap of 3.29 eV.", "Some polarisation reaches 1 per μm at 7.88 eV, and at 8.05 eV all of them do, a spread of 0.18 eV. The first polarisation lies along b and the last at 23° from a, 90° apart. In between, the strongest absorption falls back to 1.2 per μm, at 8.00 eV.", "Up to 10 eV, the mean ε₂, smoothed by 0.1 eV, has peaks of 0.81 at 8.5 eV and 1.2 at 9.2 eV.", "The remaining notes are on the crystal's structure and ground state.", "The magnetic order is undecided, since the lowest states are too close to rank with confidence."]}, "run_times": {"this_property": ["HSE06 single point with band energies (20 atoms, 24 k-points, bands at 4 k-points, spin-polarised): 2.5 min on 16 vCPUs (Intel Xeon).", "r²SCAN+U single point with independent-particle optics (20 atoms, 120 k-points, 60-point k-mesh for the optics, 166 bands, k·p interpolation between the k-points, spin-polarised): 64 s on 16 vCPUs (Intel Xeon).", "r²SCAN+U single point with independent-particle optics (20 atoms, 120 k-points, 1 k-point for the optics, 42 empty bands, spin-polarised): 87 s on 16 vCPUs (Intel Xeon).", "Together these used 80 vCPU-minutes."]}}